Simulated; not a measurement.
{"formula": "LaH2I3", "space_group": "C2/m", "property": "electric field gradients and quadrupole couplings", "method": {"name": "r²SCAN+rVV10", "program": "dft", "known_error": "In our tests on 74 crystals, 83 quadrupole couplings of various elements lay typically 10% from the measured ones, and within 25% four times in five, though small ones can be far off."}, "notes": ["The gradients are for atoms at rest. Vzz is the tensor's principal value of largest size. A coupling is the size of eQVzz/h, for the isotope's tabulated quadrupole moment Q (Stone, IAEA, INDC(NDS)-0833, 2021). A site's number counts its element's sites in the structure's order.", "Spin–orbit coupling is left out, which can move the gradients at and beside I. In our tests it moved some heavy elements' by next to nothing, and Bi's in Bi₂Se₃ by over half.", "Our tests had no ²H.", "The remaining notes are on the crystal's structure and ground state.", "The gap of a halide in r²SCAN+rVV10 is typically 25 to 35% too narrow, by our tests.", "With spin–orbit coupling a gap in r²SCAN+rVV10 is usually too narrow, so it needn't be nearer the real one than the gap without."], "structure": {"cell": {"a": 13.587, "b": 8.382, "c": 8.28, "beta": 111.34}, "sites": [["La", "2a", 0, 0, 0], ["La", "2c", 0, 0, 0.5], ["H", "4i", 0.3365, 0, 0.3347], ["H", "4i", 0.3759, 0, 0.2914], ["I", "4i", 0.1922, 0, 0.8649], ["I", "8j", 0.0947, 0.2512, 0.3058]], "relaxed_in": "r²SCAN+rVV10", "starting_structure": "a calculated one from the Alexandria database"}, "values": {"sites": {"La1": {"Vzz_1e21_V_per_m2": -7.15, "asymmetry": 0.08, "isotope": "139La", "quadrupole_coupling_size_MHz": 35.6, "highest_NQR_line_MHz": 7.63}, "La2": {"Vzz_1e21_V_per_m2": -7.29, "asymmetry": 0.04, "isotope": "139La", "quadrupole_coupling_size_MHz": 36.3, "highest_NQR_line_MHz": 7.78}, "H1": {"Vzz_1e21_V_per_m2": 3.24, "asymmetry": 0.0, "isotope": "2H", "quadrupole_coupling_size_MHz": 0.224, "highest_NQR_line_MHz": 0.168}, "H2": {"Vzz_1e21_V_per_m2": 3.23, "asymmetry": 0.0, "isotope": "2H", "quadrupole_coupling_size_MHz": 0.223, "highest_NQR_line_MHz": 0.167}, "I1": {"Vzz_1e21_V_per_m2": -13.1, "asymmetry": 0.2, "Vzz_axis": "along b", "isotope": "127I", "quadrupole_coupling_size_MHz": 218, "highest_NQR_line_MHz": 65.0}, "I2": {"Vzz_1e21_V_per_m2": -12.7, "asymmetry": 0.19, "Vzz_axis": "at 90° to its shortest bond (to La)", "isotope": "127I", "quadrupole_coupling_size_MHz": 211, "highest_NQR_line_MHz": 62.7}}}, "ground_state": {"method": "r²SCAN+rVV10", "program": "dft", "energy_above_hull_meV_per_atom": 93, "magnetic_order": "none"}, "notes_on_the_results": {"notes": ["By Löwdin's projections, I1's p orbital along the axis of Vzz holds 1.85 electrons, and the two across it 1.73 each on average; I2's p orbital along the axis of Vzz holds 1.85 electrons, and the two across it 1.73 each on average. These counts move charge from anions to cations, so they compare only between sites with like neighbours, and to about 0.03 electron. In our tests an imbalance of under 0.2 electron followed the gradient poorly.", "The remaining notes are on the crystal's structure and ground state.", "The crystal's relaxation began in space group P-1 with 12 atoms in the primitive cell, and ended within 0.03 Å of the higher symmetry of space group C2/m."]}, "run_times": {"this_property": ["r²SCAN+rVV10 single point with electric field gradients (12 atoms, 100 k-points): 18 s on 16 vCPUs (Intel Xeon).", "r²SCAN+rVV10 single point (12 atoms, 100 k-points): 29 s on 16 vCPUs (Intel Xeon).", "Together these used 13 vCPU-minutes."]}}